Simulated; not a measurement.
{"formula": "AgIO4", "space_group": "I4_1/a", "property": "infrared spectrum", "method": {"name": "r²SCAN, from the harmonic vibrations at Γ and the Born charges", "program": "dft", "known_error": "In our tests of r²SCAN on 200 measured infrared and Raman lines of 41 crystals, half of the frequencies were within 1.6% and nine in ten within 7%, soft ones worst, but no intensity was compared with a measurement."}, "notes": ["By symmetry, the optical modes are 3Ag + 5Bg + 5Eg, seen in Raman spectra alone; 4Au + 4Eu, seen in infrared spectra alone; and 3Bu, seen in neither.", "Only a few kinds of bond are examined in naming a mode's motion, so it may also stretch others.", "The lines are at their harmonic, transverse frequencies. Stability away from Γ wasn't calculated. Intensities are areas, averaged over directions and for a mole of the formula as it's written. A relative one has the largest as 100, and is null where symmetry forbids the line. Brackets give the direction of the field that is absorbed. Only the main shares of the kinetic energy are given.", "The values leave out spin–orbit coupling.", "The remaining notes are on the crystal's structure and ground state.", "A real form can lie above another if it is made at high pressure or temperature. DFT can also misrank two forms, as r²SCAN puts rutile above anatase, and hcp Co above bcc.", "r²SCAN puts Cu's and Ag's filled d levels too high, so such a compound's gap is typically 0.8 to 1.5 eV too narrow, and can close."], "caution": "The crystal's structure or ground state is in some doubt; see the notes after the results.", "structure": {"origin_choice": 2, "cell": {"a": 5.359, "c": 11.878}, "sites": [["Ag", "4a", 0, 0.25, 0.125], ["I", "4b", 0, 0.25, 0.625], ["O", "16f", 0.1499, 0.0125, 0.7071]], "relaxed_in": "r²SCAN", "starting_structure": "a calculated one from the Materials Project"}, "values": {"infrared_active_lines": 8, "strongest_line_cm-1": 779, "its_intensity_km_per_mol": 722, "total_intensity_km_per_mol": 1728, "highest_polar_longitudinal_frequency_cm-1": 807, "lines": [{"frequency_cm-1": 65, "symmetry": "Bg", "relative_intensity": null, "raman_active": true, "kinetic_energy": "Ag 79%, I 17%"}, {"frequency_cm-1": 71, "symmetry": "Eg", "relative_intensity": null, "raman_active": true, "kinetic_energy": "Ag 92%"}, {"frequency_cm-1": 81, "symmetry": "Au (∥ c)", "relative_intensity": 2, "raman_active": false, "kinetic_energy": "Ag 64%, I 25%"}, {"frequency_cm-1": 88, "symmetry": "Eu (⊥ c)", "relative_intensity": 13, "raman_active": false, "kinetic_energy": "Ag 52%, O 33%"}, {"frequency_cm-1": 114, "symmetry": "Bg", "relative_intensity": null, "raman_active": true, "kinetic_energy": "I 61%, Ag 21%, O 19%", "motion": "shifts IO₄ groups"}, {"frequency_cm-1": 116, "symmetry": "Eg", "relative_intensity": null, "raman_active": true, "kinetic_energy": "I 68%, O 24%", "motion": "shifts IO₄ groups"}, {"frequency_cm-1": 131, "symmetry": "Eu (⊥ c)", "relative_intensity": 0, "raman_active": false, "kinetic_energy": "O 80%", "motion": "turns IO₄ groups"}, {"frequency_cm-1": 151, "symmetry": "Ag", "relative_intensity": null, "raman_active": true, "kinetic_energy": "O 100%", "motion": "turns IO₄ groups"}, {"frequency_cm-1": 188, "symmetry": "Bu", "relative_intensity": null, "raman_active": false, "kinetic_energy": "O 100%", "motion": "turns IO₄ groups"}, {"frequency_cm-1": 193, "symmetry": "Au (∥ c)", "relative_intensity": 30, "raman_active": false, "kinetic_energy": "O 84%, I 16%", "motion": "bends IO₄ groups"}, {"frequency_cm-1": 212, "symmetry": "Eg", "relative_intensity": null, "raman_active": true, "kinetic_energy": "O 98%", "motion": "turns IO₄ groups"}, {"frequency_cm-1": 258, "symmetry": "Bg", "relative_intensity": null, "raman_active": true, "kinetic_energy": "O 99%", "motion": "bends IO₄ groups"}, {"frequency_cm-1": 267, "symmetry": "Ag", "relative_intensity": null, "raman_active": true, "kinetic_energy": "O 100%", "motion": "bends IO₄ groups"}, {"frequency_cm-1": 271, "symmetry": "Eu (⊥ c)", "relative_intensity": 38, "raman_active": false, "kinetic_energy": "O 82%, I 18%", "motion": "bends IO₄ groups"}, {"frequency_cm-1": 307, "symmetry": "Bu", "relative_intensity": null, "raman_active": false, "kinetic_energy": "O 100%", "motion": "bends IO₄ groups"}, {"frequency_cm-1": 326, "symmetry": "Eg", "relative_intensity": null, "raman_active": true, "kinetic_energy": "O 92%", "motion": "bends IO₄ groups"}, {"frequency_cm-1": 327, "symmetry": "Au (∥ c)", "relative_intensity": 0, "raman_active": false, "kinetic_energy": "O 98%", "motion": "bends IO₄ groups"}, {"frequency_cm-1": 343, "symmetry": "Bg", "relative_intensity": null, "raman_active": true, "kinetic_energy": "O 96%", "motion": "bends IO₄ groups"}, {"frequency_cm-1": 724, "symmetry": "Ag", "relative_intensity": null, "raman_active": true, "kinetic_energy": "O 100%", "motion": "stretches I–O symmetrically"}, {"frequency_cm-1": 725, "symmetry": "Bu", "relative_intensity": null, "raman_active": false, "kinetic_energy": "O 100%", "motion": "stretches I–O symmetrically"}, {"frequency_cm-1": 764, "symmetry": "Au (∥ c)", "relative_intensity": 55, "raman_active": false, "kinetic_energy": "O 87%", "motion": "stretches I–O antisymmetrically"}, {"frequency_cm-1": 777, "symmetry": "Eg", "relative_intensity": null, "raman_active": true, "kinetic_energy": "O 84%, I 16%", "motion": "stretches I–O antisymmetrically"}, {"frequency_cm-1": 779, "symmetry": "Eu (⊥ c)", "relative_intensity": 100, "raman_active": false, "kinetic_energy": "O 83%, I 17%", "motion": "stretches I–O antisymmetrically"}, {"frequency_cm-1": 796, "symmetry": "Bg", "relative_intensity": null, "raman_active": true, "kinetic_energy": "O 84%, I 16%", "motion": "stretches I–O antisymmetrically"}]}, "ground_state": {"method": "r²SCAN", "program": "dft", "energy_above_hull_meV_per_atom": 147, "magnetic_order": "none"}, "notes_on_the_results": {"notes": ["The Born charges, as means over directions and each element's atoms, are 1.31 for Ag, 3.83 for I and −1.29 for O. A line's dipole needn't follow from the mean Born charges, since their principal values run from −1.87 to −0.90 for O.", "The remaining notes are on the crystal's structure and ground state.", "Another structure of this formula, one built by analogy with a form of CuIO₄, in space group Pnma, lies 28 meV per atom below the crystal."]}, "run_times": {"this_property": ["r²SCAN DFPT Γ-point phonons, permittivity and Born charges with their ground state (12 atoms, 245 k-points, further k-points of its own for the field's response): 78 s on 16 vCPUs (Intel Xeon)."]}}